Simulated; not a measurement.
{"formula": "Cs2UF6", "space_group": "P-3m1", "property": "orbital make-up of the electronic states", "method": {"name": "r²SCAN+U (U = 1 eV on uranium), with Löwdin's projections of the states", "program": "our DFT code", "known_error": "We haven't tested it with a U on an f shell, and without a U another choice of orbitals often changes a share by 10 to 60% of itself, and typically moves a centre by 0.1 eV, or by 0.3 for an early metal's d and 0.7 for a metal's p."}, "notes": ["Our DFT code projects the states on free atoms' orbitals, made orthogonal by Löwdin's method, and our own script averages over energy, so counts and shares are approximate.", "A shell's centre is the mean energy of the middle 80% of its filled states, over all its element's atoms, and its marks are the means around their 10% and 90% points. Its count includes its share of the bonds, so a formally empty shell has one too.", "What a shell has below the lowest energy that is counted, as in the 2s bands of N, O and F, is left out, so its count can be short.", "Energies are from the valence-band top, and states are counted down to −12 eV, or −17 for Cs 5p. A shell may have gaps between its marks, so its centre is a mean and needn't be a level. Weight in a distant band can pull a mark far out, and the centre too.", "The U lowers the filled states of the shell that it acts on and raises the empty ones, so these figures depend on its size.", "In reality the 5f states of U are much changed by spin–orbit coupling and by correlation, which are left out, so their figures are only a rough guide.", "The shares of the highest filled and the lowest empty state are means over any states that are degenerate with them. Those within 0.3 eV can differ, since a flatter band nearby can outweigh that state.", "The rest of the states lies in shells that aren't named, such as most elements' outer s, or in no orbital, as between the atoms. Most metals' empty p shells aren't projected on, so their neighbours' counts and shares take in part of that weight.", "The empty d shell of Cs isn't projected on, so the other atoms' shares take in part of that weight.", "The d shell of U is wide enough to take in part of the neighbours' states, so its weight in the filled states can be too high.", "These states are calculated without spin–orbit coupling, which would split Cs 5p.", "The remaining notes are on the crystal's structure and ground state.", "The ground state's moments on uranium are the spins alone, without the orbital moments that spin–orbit coupling brings. The real moments on uranium, and their order, may be quite different, or they may vanish.", "In our tests on UO₂, CeO₂ and CeF₃, the gap in r²SCAN+U was about 1 to 3 eV too narrow (against the measured gaps in Chen and Kaltsoyannis, J. Phys. Chem. C 126, 11426, 2022; Lukens et al., Chemical Science, 2023; and Itoh et al., Journal of Luminescence, 2009).", "With spin–orbit coupling a gap in r²SCAN+U is usually too narrow, so it needn't be nearer the real one than the gap without.", "r²SCAN+U can choose the wrong magnetic order, or give one to a crystal that really has none."], "caution": "The crystal's structure or ground state is in some doubt; see the notes after the results.", "structure": {"cell": {"a": 6.613, "c": 5}, "sites": [["Cs", "2d", "1/3", "2/3", 0.2998], ["U", "1a", 0, 0, 0], ["F", "6i", 0.1601, 0.8399, 0.762]], "relaxed_in": "r²SCAN+U (U = 1 eV on uranium)", "starting_structure": "a calculated one from the Alexandria database"}, "values": {"filled_shells": {"Cs 5p": {"electrons_per_atom": 5.9, "centre_eV": -8.23, "lower_mark_eV": -8.5, "upper_mark_eV": -7.1}, "U 6d": {"electrons_per_atom": 1.2, "centre_eV": -5.77, "lower_mark_eV": -7.4, "upper_mark_eV": -5.3}, "U 5f": {"electrons_per_atom": 2.7, "centre_eV": -1.42, "lower_mark_eV": -5.1, "upper_mark_eV": 0.0}, "F 2p": {"electrons_per_atom": 5.5, "centre_eV": -4.98, "lower_mark_eV": -5.9, "upper_mark_eV": -4.3}}, "shares_within_0.3_eV_of_the_valence_band_top_percent": {"U 5f": 91, "F 2p": 8, "the rest": 1}, "shares_within_0.3_eV_of_the_conduction_band_bottom_percent": {"U 5f": 92, "F 2p": 7, "the rest": 2}, "shares_of_the_highest_filled_state_percent": {"U 5f": 91, "F 2p": 9, "the rest": 1}, "shares_of_the_lowest_empty_state_percent": {"U 5f": 89, "F 2p": 8, "the rest": 3}, "other_spins_edge_below_the_valence_band_top_eV": 4.05, "other_spins_edge_above_the_conduction_band_bottom_eV": 0.55, "top_and_bottom_have_opposite_spins": false}, "ground_state": {"method": "r²SCAN+U", "program": "our DFT code", "energy_above_hull_meV_per_atom": 43, "magnetic_order": "ferromagnetic", "kind_of_order_is_decided_in_this_method": false}, "repeats": [{"of": "the analysis of the shells", "report": ["Our own script projected VASP's r²SCAN+U states of our DFT code's structure on free atoms' orbitals, made orthogonal by Löwdin's method, so counts and shares are approximate.", "VASP can't search for the lowest filling of the f orbitals, so it was started from the one that our DFT code found, and kept that.", "Filled states per atom, of the shells that this analysis covers, with their centre, and in brackets their mean energies around the 10% and the 90% mark: Cs 5p, 5.9 electrons at −8.31 eV (−8.57 to −7.21); U 6d, 1.2 electrons at −5.86 eV (−7.50 to −5.35); U 5f, 2.7 electrons at −1.40 eV (−5.13 to −0.01); F 2p, 5.5 electrons at −5.06 eV (−6.02 to −4.37).", "Energies are from the valence-band top, and states are counted down to −12 eV, or −17 for Cs 5p. A shell may have gaps between its marks, and a little weight in a distant band can pull either one far out. The d shell of U is wide enough to take in part of its neighbours' states, so its count can be too high.", "The highest energy at which Cs 5p holds most of the states is −8.00 eV, and the next band begins 1.75 eV above that.", "In reality the 5f states of U are much changed by spin–orbit coupling and by correlation, which are left out, so their figures are only a rough guide.", "VASP's U acts on other orbitals than our DFT code's. In our tests on eleven crystals it gave the metal's d states 1 to 9 percentage points more of the valence edge, and in one the lowest empty state was another band's. It put the d states' centre up to 0.4 eV higher in the five where that was compared, and in two of those the anion's p centre 0.3 to 0.6 eV lower."]}, {"of": "the analysis of the band edges", "report": ["Our own script projected VASP's r²SCAN+U states of our DFT code's structure on free atoms' orbitals, made orthogonal by Löwdin's method, so counts and shares are approximate.", "VASP can't search for the lowest filling of the f orbitals, so it was started from the one that our DFT code found, and kept that.", "States within 0.3 eV of the valence-band top: 91% U 5f and 8% F 2p. The highest filled state itself is 91% U 5f and 8% F 2p.", "States within 0.3 eV of the conduction-band bottom: 92% U 5f and 7% F 2p. The lowest empty state itself is 90% U 5f, 8% F 2p and 3% in other orbitals.", "The analysis covers only U 6d, U 5f and F 2p, so any other shell, such as the s of Cs and U, counts among the other orbitals, however large its part.", "The other spin's edge lies 4.15 eV below the top and 0.62 eV above the bottom. The top and the bottom have the same spin.", "In reality the 5f states of U are much changed by spin–orbit coupling and by correlation, which are left out, so their figures are only a rough guide.", "VASP's U acts on other orbitals than our DFT code's. In our tests on eleven crystals it gave the metal's d states 1 to 9 percentage points more of the valence edge, and in one the lowest empty state was another band's. It put the d states' centre up to 0.4 eV higher in the five where that was compared, and in two of those the anion's p centre 0.3 to 0.6 eV lower."]}], "notes_on_the_results": {"notes": ["The highest energy at which Cs 5p holds most of the states is −7.95 eV, and the next band begins 1.75 eV above that.", "The remaining notes are on the crystal's structure and ground state.", "The crystal lies 43 meV per atom above another structure of this formula, one built by analogy with a form of Rb₂UF₆, in space group Cmcm.", "The magnetic order is undecided, since the lowest states are too close to rank with confidence.", "The electrons with a U may settle in several states, and this is the lowest that a search found in this cell."]}, "run_times": {"this_property": ["Our DFT code, r²SCAN+U single point with density of states (9 atoms, 5×5×5 k-mesh, 1,100-point k-mesh for the density of states, spin-polarised): 32 s on 16 vCPUs (Intel Xeon)."]}}